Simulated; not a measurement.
{"formula": "CuInTe2", "space_group": "I-42d", "property": "core-level shift in X-ray photoemission", "of": {"line": "In 3d", "reference": "indium, in space group 139"}, "method": {"name": "r²SCAN without spin–orbit coupling, with a core electron taken out of one atom in a supercell of 64 atoms, and the valence electrons relaxed (ΔSCF). Our own script subtracts the reference crystal's result", "program": "VASP 6.6.1, with our DFT code and pydefect 0.10.1 for a charged supercell's images", "known_error": "In our tests on 31 lines of mostly covalent crystals with a gap and no oxygen or halogen, it missed the measured shifts by 0.3 eV on average, usually too high, and by about 0.9 in diamond, AlN and ZnS, while in ionic oxides most shifts were about 1 eV too high."}, "notes": ["The hole leaves the supercell charged. The screening part includes a correction of +0.14 eV for its periodic images, with the electrons' permittivity of 11.4 to 11.9 that our DFT code gives in r²SCAN.", "Counted from the valence band's top, as the known error's measurements of such crystals are too, a shift tells as much of that top as of the atom's charge. Counted from the Fermi level, as most spectra are, the line would lie higher by up to that top's real distance from the conduction band. The top is r²SCAN's, whose error differs between kinds of state, so a small shift between two crystals with unlike tops may be the functional's.", "If the valence band's top is mainly of the p states of Te, spin–orbit coupling would raise it, and the shift with it, by tenths of an eV.", "A positive shift is a higher binding energy than the reference's. The initial-state part is from the level's depth in the ground state, and the screening part is positive where the hole is screened less well than in the reference. Satellites, vibrations and surfaces are left out.", "The level's depth is from the crystal's own cell, and the screening part from two runs of the supercell with the same settings, with the hole and without. There the hole's atom is a species of its own, and the others may have softer PAW files.", "The reference was calculated at its measured structure.", "The remaining notes are on the crystal's structure and ground state.", "The ground state's two gaps alone don't show whether spin–orbit coupling has inverted the bands.", "r²SCAN+rVV10 puts Cu's and Ag's filled d levels too high, so such a compound's gap is typically 0.6 to 1.1 eV too narrow, and can close.", "With spin–orbit coupling a gap in r²SCAN+rVV10 is usually too narrow, unless the bands are inverted, so it needn't be nearer the real one than the gap without."], "values": {"binding_energy_from_the_valence_band_top_eV": 444.72, "binding_energy_shift_eV": 0.82, "initial_state_part_eV": 0.36, "screening_part_eV": 0.47, "counted_from": "the valence band's top", "reference_counted_from": "the Fermi level"}, "structure": {"cell": {"a": 6.197, "c": 12.416}, "sites": [["Cu", "4a", 0, 0, 0], ["In", "4b", 0, 0, 0.5], ["Te", "8d", 0.2157, 0.25, 0.125]], "relaxed_in": "r²SCAN+rVV10", "starting_structure": "a measured one from the Crystallography Open Database"}, "ground_state": {"method": "r²SCAN+rVV10", "program": "our DFT code", "energy_above_hull_meV_per_atom": 0, "magnetic_order": "none"}, "run_times": {"this_property": ["Our DFT code, r²SCAN DFPT permittivity and Born charges with their ground state (8 atoms, 147 k-points, 147-point k-mesh for the density and further k-points of its own for the field's response): 98 s on 16 vCPUs (AMD EPYC).", "pydefect, image-charge correction: 2 s on 4 vCPUs (AMD EPYC).", "Its runs, timed or not, include those on its reference."]}}